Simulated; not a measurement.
{"formula": "Fe3Ni", "space_group": "P4/mmm", "property": "magnetocrystalline anisotropy and orbital moments", "method": {"name": "r²SCAN with spin–orbit coupling, in the projected form, by second variation, summed by tetrahedra", "program": "dft", "known_error": "On 20 ferromagnetic metals in our tests, given their measured structures and orders, it had the measured easy direction for 16 and the anisotropy constant within a factor of two for 10, but another order can reverse its sign. r²SCAN has no unique form for spins that can tilt. On 60 random magnets with small cells, in the DFT code but with smearing, older PAW data and coarser k-meshes, the spin–orbit part in its multicollinear form, which we trust less, differed from the projected form's by a median of 21%, and had the other sign for 6. In the projected form, second variation came within 10% of self-consistent runs for 56 of the 58 of those that had both."}, "notes": ["The anisotropy is for 0 K, and includes the dipolar energy. We haven't tested the orbital moments against measurements.", "An element's sites are numbered as they come in the structure.", "The remaining notes are on the crystal's structure and ground state.", "r²SCAN puts the magnetic metals Cr, Fe and Co too low in energy beside many of their compounds, so one that has been made can seem unstable, most of all where that element is among its competing phases.", "r²SCAN can give a metal moments that are too large, or that the real one lacks, and can choose the wrong order."], "caution": "Some of these results are doubtful; see the notes after them.", "structure": {"cell": {"a": 2.854, "c": 5.693}, "sites": [["Fe", "1a", 0, 0, 0], ["Fe", "2h", 0.5, 0.5, 0.2494], ["Ni", "1b", 0, 0, 0.5]], "relaxed_in": "r²SCAN", "starting_structure": "a calculated one from the Alexandria database"}, "values": {"anisotropy_constant_MJ_per_m3": -0.22, "anisotropy_energy_meV_per_magnetic_atom": -0.016, "easy_plane_at_right_angles_to": "c", "direction_is_clear_of_the_k_point_error": true, "field_that_turns_it_out_of_the_plane_T": 0.24, "spin_magnetisation_T": 2.34, "orbital_moments_μB": {"spins along c": {"Fe1": 0.05, "Fe2": 0.055, "Ni": 0.06}, "spins along a": {"Fe1": 0.047, "Fe2": 0.053, "Ni": 0.063}}}, "ground_state": {"method": "r²SCAN", "program": "dft", "energy_above_hull_meV_per_atom": 27, "magnetic_order": "ferromagnetic"}, "notes_on_the_results": {"notes": ["Spin–orbit coupling is added to the collinear state by second variation. In r²SCAN the spin moments within atomic spheres are Fe1 2.69, Fe2 3.03, Ni 0.99 μB. The magnetic atoms are taken to be those of Fe1, Fe2 and Ni.", "The spins lie in the plane at right angles to c. Along c they cost 0.0160 meV per magnetic atom more, so K = −0.222 MJ/m³, to within about 0.041 from the k-points and how they are summed.", "In meV per magnetic atom, the energy along a less that along c is made of −0.0156 from spin–orbit coupling in second variation with smearing, +0.0043 from removing the smearing and −0.0048 from the dipolar fields between the atoms (without a sample's shape). Half the change in each element's spin–orbit energy is Fe +0.0238, Ni −0.0390. That splits what two elements cause together equally between them, and would add up to the first part if second order were exact.", "Orbital moments are means over a site's atoms, projected on orthogonalised (Löwdin) atomic orbitals, in second variation, and positive where parallel to the atom's spin.", "As a magnet it has no easy axis, and so no magnetic hardness.", "The elements' parts nearly cancel, so second variation may be far off a self-consistent result.", "The dipolar part is summed over the spin density of the run without spin–orbit coupling. It leaves out each atom's field on itself, taking an atom to be all the points that lie nearest to it. With touching spheres as the atoms, it would be −0.0045 meV per magnetic atom, in place of −0.0048.", "In its projected form, r²SCAN sees the spin density only along the direction that is being tested, so a tilt of the spins away from that direction has no exchange field.", "The finest k-mesh has 9,464 points. The directions' energies are summed on it by tetrahedra, which have no smearing but converge more slowly with the k-mesh. The density, the spin and orbital moments and the elements' shares have a Gaussian smearing of 0.1 eV. The PAW data and the cutoff, of 561 eV, are the defaults of the DFT code."]}, "run_times": {"this_property": ["r²SCAN single point (4 atoms, 1,183 k-points, spin-polarised): 10 s on 4 vCPUs (Intel Xeon).", "NumPy and SciPy, dipolar sum over the spin density: 1 s on 4 vCPUs (Intel Xeon).", "r²SCAN single point with force-theorem magnetic anisotropy, continued from the converged state (4 atoms, 1,183 k-points, 9,464-point k-mesh for the non-self-consistent bands, spin-polarised): 89 s on 4 vCPUs (Intel Xeon).", "Together these used 6.7 vCPU-minutes."]}}